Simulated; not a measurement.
{"material": "amorphous SiO₂/largely crystalline HfO₂ with an oxide layer of 50% P and 50% Yb, at 3.6×10¹⁴ cations/cm²", "family": "thinner and thicker dipole layers between amorphous silica and largely crystalline hafnia", "design": {"dopant": "P", "codopant": "Yb", "share": 50, "cations": 4}, "added_cations_1e14_per_cm2": {"P": 1.81, "Yb": 1.81}, "method": "Learned potentials made this structure. NEP89 quenched the two films, and PET-MAD relaxed them, and then, with every mass set to 25 u, melted the middle of the stack at 5000 K, held it at 3200 K for 4.5 ps, cooled it to 1400 K in 9 ps and then to 100 K, and relaxed it. r²SCAN in VASP at 420 eV (PAW, Γ point, dipole correction) then relaxed it for up to 12 steps, towards 0.12 eV/Å. Atoms tagged 0 stayed where the potentials put them, and those tagged 2 moved as one body. A threshold shift is the vacuum step of a blank, which is the same stack with a layer of HfO₂, less this stack's. The learned potential is poor for open 4f shells, so it melted Lu in place of Yb, and only the DFT relaxation tells the two apart. There Yb is trivalent, with its 4f electrons held in the core, so their levels are left out of the gap. In trials with P alone, at eight cations a cell, no chain of bonds joined the silica to the hafnia in 3 of 16 cells. The shift of such a cell is that of two separate faces with the oxide between them, and not of a bonded gate stack. Our DFT code has no PAW file of Eu, Gd or Yb with 4f in the core, so VASP calculated these cells. The undoped ones are our DFT code's. The blank's layer has as many cations as this one. What HSE06 adds to the blank is taken from a blank with eight. No cell was tested for whether bonds still join the silica to the hafnia.", "check_against_measurements": "At this dose the method failed its check. With La, Al and Y, mean shifts from the blank were 0.165 V off, where predicting no shift gives 0.166, though the three came out in the measured order. From the stack with no layer, which wasn't the check's zero, they were 0.05 V off. The measured values were interpolated or scaled from other doses, and the other elements and quantities are unchecked at this one. No measured shift was compared for P. No measured shift was compared for Yb.", "limits": "There is no silicon channel, gate metal or fixed charge, and the layer was put at the interface by hand. The potentials have no explicit long-range electrostatics. PET-MAD's energies favour large dipoles more than r²SCAN's do, so it probably exaggerates differences between layers. The slab's free faces can set its gap. The melt's height is fixed by an assumed volume for each oxide, which the added thickness mostly repeats.", "note": "This is one small glass. Its step scatters from glass to glass by 0.6 to 1.2 V, depending on the layer, so only the mean of many is a prediction. A state's shares are of its weight inside VASP's PAW spheres, and another division would give other shares.", "zero_of_the_shifts": "The blank only adds HfO₂ to HfO₂, which should shift nothing, yet its vacuum step lies 0.21 ± 0.05 V from that of the stack with no layer, for an unknown cause. So the zero of these shifts is unsure by about that much, and those from the blank were mostly more negative than the measured ones. This layer's mean shift is negative from the blank and positive from the stack with no layer, so the calculation doesn't show which way it moves a threshold.", "threshold_shift_of_all_cells_V": {"mean": -0.205, "standard_error": 0.078, "cells": 126, "mean_from_the_stack_with_no_layer": 0.014}, "r2SCAN": {"vacuum_step_hafnia_less_silica_eV": 0.074, "slab_gap_eV": 3.131, "highest_filled_state_shares": {"Si": 0.0, "O": 0.94, "Hf": 0.06, "Yb": 0.0, "P": 0.0}, "lowest_empty_state_shares": {"Si": 0.4, "O": 0.52, "Hf": 0.01, "Yb": 0.07, "P": 0.0}, "threshold_shift_V": -1.334, "largest_force_left_eV_per_angstrom": 0.714, "dopants": {"P": {"effective_coordination_number": 3.97, "oxygen_bond_angstrom": 1.541, "share_of_its_oxygens_on_Si": 0.25, "share_of_its_oxygens_on_Hf": 0.5}, "Yb": {"effective_coordination_number": 5.09, "oxygen_bond_angstrom": 2.192, "share_of_its_oxygens_on_Si": 0.27, "share_of_its_oxygens_on_Hf": 0.64}}, "Si_O_Si_bridges": 44, "oxygens_on_one_Si": 7, "O_O_bonds": 0}, "structure_from_the_learned_potentials": {"cell_angstrom": [10.5, 10.5, 28.0], "elements": "Si O Si O O O O O O Si O O O O Si Si O Si O Si O O O O Si O Si Si O O Si O O Si Si Si O O O Si O Si O O O Si Si Si Si O O O O O O O O O O O Si Si O O Si O O Si O O O O O O O Hf Hf O O Hf O O O Hf O O Hf O Hf O O Hf O Hf O O Hf Hf O O Hf O O Hf O O O O Hf Hf Hf O O O O O Hf O Hf O O O O O O O O Hf Hf O O O Hf Hf Hf O O O O O O Hf Hf O O O Yb O O P O O Yb O P O", "tags": "000101000011010100011110011110011111011001010010000110010001110111100011112121111121212121212111112212112121222211122122222112111221221212221222111111111111", "positions_angstrom": [[9.522, 5.212, 6.524], [1.116, 10.161, 7.734], [8.882, 2.516, 6.517], [1.218, 0.373, 13.299], [2.77, 6.05, 5.692], [8.046, 2.996, 12.452], [8.828, 3.955, 5.74], [6.67, 3.954, 9.09], [2.35, 8.626, 5.809], [1.227, 9.735, 6.145], [0.472, 7.621, 12.84], [9.243, 5.198, 12.95], [7.623, 1.512, 6.25], [4.432, 8.442, 10.02], [9.323, 7.994, 6.464], [3.328, 4.471, 9.27], [2.025, 3.406, 5.429], [4.542, 7.228, 8.975], [2.175, 1.933, 7.48], [2.297, 1.589, 13.405], [8.264, 0.97, 10.872], [0.875, 1.793, 9.747], [1.558, 2.429, 14.596], [5.944, 7.46, 8.156], [6.15, 8.318, 6.776], [2.478, 2.284, 11.924], [7.945, 7.992, 11.388], [10.111, 7.885, 9.579], [2.892, 0.176, 9.533], [8.635, 5.38, 7.892], [1.447, 2.0, 6.022], [7.297, 9.168, 10.519], [6.012, 2.247, 10.947], [4.983, 0.208, 13.249], [9.201, 3.952, 11.853], [1.401, 2.869, 10.887], [1.71, 0.561, 5.302], [4.188, 3.132, 9.472], [4.574, 10.338, 11.713], [3.375, 7.465, 6.26], [9.518, 6.581, 5.681], [7.207, 1.744, 11.869], [7.717, 8.217, 6.356], [4.245, 5.777, 9.639], [3.365, 7.484, 7.885], [2.111, 4.739, 6.405], [1.613, 7.557, 11.749], [8.258, 4.146, 8.867], [6.875, 0.624, 7.416], [3.033, 4.495, 7.701], [9.944, 7.774, 7.97], [6.448, 1.046, 13.127], [0.133, 3.262, 11.818], [5.924, 9.937, 6.868], [8.842, 2.826, 8.115], [9.822, 9.47, 9.967], [4.935, 7.755, 5.805], [0.576, 4.932, 6.904], [10.242, 9.147, 5.775], [0.966, 7.287, 10.216], [8.384, 10.225, 9.849], [5.711, 2.71, 9.453], [5.98, 1.523, 8.408], [8.89, 7.127, 10.445], [3.539, 9.657, 10.652], [8.871, 4.396, 10.343], [7.664, 7.846, 12.882], [1.67, 0.915, 8.632], [10.326, 1.927, 6.145], [8.086, 10.448, 8.261], [1.988, 4.206, 10.148], [2.382, 8.96, 11.522], [4.736, 3.321, 17.795], [5.35, 9.583, 14.33], [1.367, 4.597, 22.694], [10.284, 2.416, 18.529], [8.372, 6.042, 21.164], [4.772, 8.8, 18.837], [3.146, 0.867, 17.13], [6.542, 2.087, 18.515], [0.309, 5.436, 14.979], [8.402, 1.461, 18.961], [6.616, 2.207, 20.688], [4.814, 9.965, 17.239], [1.361, 2.154, 22.631], [6.147, 5.885, 16.549], [3.116, 3.45, 22.27], [4.737, 6.217, 19.027], [6.617, 3.457, 22.274], [1.564, 6.034, 19.091], [4.87, 9.848, 22.69], [3.175, 2.267, 18.569], [10.114, 7.449, 20.673], [2.878, 7.517, 18.518], [1.641, 3.43, 18.17], [3.141, 8.87, 16.859], [4.665, 4.587, 16.115], [1.518, 10.136, 17.462], [6.62, 10.176, 20.877], [8.373, 9.854, 22.688], [8.111, 5.182, 17.021], [3.12, 4.921, 20.878], [5.707, 3.327, 14.928], [6.196, 7.348, 18.488], [10.117, 10.176, 20.867], [9.816, 4.31, 17.717], [3.115, 2.2, 20.682], [8.756, 3.942, 15.11], [4.87, 0.791, 21.168], [10.12, 8.703, 22.256], [1.368, 0.788, 21.156], [10.109, 2.203, 20.676], [1.6, 8.935, 18.966], [1.361, 1.084, 19.07], [0.571, 9.688, 15.696], [8.368, 2.161, 22.64], [4.87, 6.039, 21.167], [7.375, 3.344, 17.166], [3.122, 8.702, 22.26], [6.63, 7.455, 20.682], [3.124, 7.448, 20.678], [3.122, 10.172, 20.87], [4.864, 4.6, 22.698], [0.047, 1.306, 16.938], [0.923, 7.203, 16.929], [1.37, 7.406, 22.626], [4.928, 0.939, 19.012], [0.112, 0.99, 14.893], [7.224, 2.22, 15.375], [8.38, 7.411, 22.639], [6.619, 4.927, 20.885], [2.785, 6.403, 12.199], [8.368, 0.795, 21.162], [1.369, 6.034, 21.16], [1.168, 5.305, 17.286], [4.863, 2.157, 22.644], [8.709, 1.185, 14.561], [4.875, 7.407, 22.637], [8.37, 4.605, 22.695], [10.119, 4.921, 20.874], [6.248, 8.516, 16.765], [6.625, 8.704, 22.266], [10.116, 3.451, 22.266], [1.371, 9.848, 22.681], [5.099, 6.775, 13.32], [3.624, 5.046, 14.269], [6.396, 7.8, 14.657], [8.506, 6.342, 15.18], [6.357, 0.981, 16.764], [9.379, 5.214, 14.509], [3.104, 5.58, 16.892], [2.996, 7.485, 14.429], [1.01, 7.784, 14.91], [7.934, 6.233, 18.671], [3.632, 6.402, 13.562], [3.811, 1.152, 13.839]]}, "structure_after_r2SCAN": {"cell_angstrom": [10.5, 10.5, 28.0], "elements": "Si O Si O O O O O O Si O O O O Si Si O Si O Si O O O O Si O Si Si O O Si O O Si Si Si O O O Si O Si O O O Si Si Si Si O O O O O O O O O O O Si Si O O Si O O Si O O O O O O O Hf Hf O O Hf O O O Hf O O Hf O Hf O O Hf O Hf O O Hf Hf O O Hf O O Hf O O O O Hf Hf Hf O O O O O Hf O Hf O O O O O O O O Hf Hf O O O Hf Hf Hf O O O O O O Hf Hf O O O Yb O O P O O Yb O P O", "tags": "000101000011010100011110011110011111011001010010000110010001110111100011112121111121212121212111112212112121222211122122222112111221221212221222111111111111", "positions_angstrom": [[9.522, 5.212, 6.524], [1.116, 10.161, 7.734], [8.882, 2.516, 6.517], [1.238, 0.433, 12.996], [2.77, 6.05, 5.692], [7.95, 3.053, 12.332], [8.828, 3.955, 5.74], [6.67, 3.954, 9.09], [2.35, 8.626, 5.809], [1.227, 9.735, 6.145], [0.647, 7.524, 12.85], [9.18, 5.266, 12.797], [7.623, 1.512, 6.25], [4.444, 8.464, 9.987], [9.323, 7.994, 6.464], [3.319, 4.478, 9.268], [2.025, 3.406, 5.429], [4.542, 7.228, 8.975], [2.175, 1.933, 7.48], [2.262, 1.662, 13.299], [8.268, 0.952, 10.881], [0.874, 1.79, 9.739], [1.438, 2.383, 14.502], [5.944, 7.46, 8.156], [6.15, 8.318, 6.776], [2.513, 2.438, 11.875], [7.834, 7.997, 11.363], [10.047, 7.858, 9.581], [2.92, 0.202, 9.492], [8.635, 5.38, 7.892], [1.447, 2.0, 6.022], [7.238, 9.182, 10.47], [5.976, 2.157, 10.911], [4.888, 0.224, 13.23], [9.165, 3.966, 11.795], [1.37, 2.911, 10.854], [1.71, 0.561, 5.302], [4.177, 3.142, 9.47], [4.509, 10.313, 11.711], [3.375, 7.465, 6.26], [9.518, 6.581, 5.681], [7.184, 1.716, 11.85], [7.717, 8.217, 6.356], [4.266, 5.769, 9.608], [3.365, 7.484, 7.885], [2.111, 4.739, 6.405], [1.636, 7.497, 11.63], [8.258, 4.146, 8.867], [6.875, 0.624, 7.416], [3.033, 4.495, 7.701], [9.944, 7.774, 7.97], [6.369, 1.019, 13.093], [0.085, 3.24, 11.789], [5.924, 9.937, 6.868], [8.842, 2.826, 8.115], [9.791, 9.44, 9.99], [4.935, 7.755, 5.805], [0.576, 4.932, 6.904], [10.242, 9.147, 5.775], [0.892, 7.211, 10.164], [8.37, 10.22, 9.848], [5.698, 2.709, 9.45], [5.98, 1.523, 8.408], [8.795, 7.132, 10.43], [3.521, 9.659, 10.603], [8.927, 4.422, 10.283], [7.619, 7.971, 12.873], [1.67, 0.915, 8.632], [10.326, 1.927, 6.145], [8.086, 10.448, 8.261], [1.935, 4.238, 10.08], [2.321, 8.934, 11.369], [4.52, 3.228, 17.381], [5.156, 9.597, 14.357], [1.148, 4.506, 22.268], [10.082, 2.335, 18.149], [8.154, 5.951, 20.738], [4.484, 8.727, 18.285], [2.958, 0.746, 16.744], [6.338, 1.97, 18.129], [0.24, 5.281, 14.805], [8.198, 1.344, 18.552], [6.397, 2.116, 20.262], [4.623, 9.868, 16.657], [1.142, 2.063, 22.206], [5.985, 5.865, 16.117], [2.897, 3.359, 21.845], [4.536, 6.156, 18.598], [6.398, 3.366, 21.849], [1.404, 5.899, 18.695], [4.652, 9.757, 22.265], [2.996, 2.16, 18.169], [9.895, 7.358, 20.247], [2.629, 7.432, 18.096], [1.452, 3.306, 17.719], [2.872, 8.769, 16.326], [4.528, 4.523, 15.773], [1.296, 10.099, 17.108], [6.402, 10.086, 20.452], [8.154, 9.763, 22.263], [7.927, 5.126, 16.744], [2.902, 4.83, 20.453], [5.663, 3.314, 14.589], [5.987, 7.33, 18.16], [9.898, 10.085, 20.441], [9.625, 4.24, 17.404], [2.896, 2.108, 20.257], [8.594, 3.944, 14.857], [4.652, 0.7, 20.743], [9.902, 8.612, 21.831], [1.149, 0.697, 20.73], [9.89, 2.112, 20.251], [1.42, 8.88, 18.571], [1.153, 1.022, 18.663], [0.478, 9.603, 15.303], [8.15, 2.07, 22.214], [4.652, 5.948, 20.741], [7.168, 3.311, 16.891], [2.903, 8.611, 21.835], [6.412, 7.364, 20.256], [2.905, 7.357, 20.252], [2.904, 10.082, 20.444], [4.646, 4.509, 22.273], [-0.206, 1.195, 16.569], [0.884, 7.122, 16.641], [1.151, 7.315, 22.2], [4.708, 0.875, 18.614], [-0.001, 0.888, 14.553], [7.14, 2.216, 15.066], [8.161, 7.32, 22.213], [6.401, 4.836, 20.459], [2.859, 6.375, 11.892], [8.149, 0.704, 20.736], [1.151, 5.943, 20.734], [1.0, 5.162, 16.902], [4.644, 2.066, 22.218], [8.636, 1.22, 14.176], [4.657, 7.316, 22.211], [8.151, 4.514, 22.27], [9.9, 4.83, 20.449], [6.189, 8.482, 16.467], [6.407, 8.613, 21.841], [9.897, 3.36, 21.841], [1.152, 9.757, 22.256], [5.312, 6.501, 12.756], [3.658, 4.92, 13.825], [6.209, 7.63, 14.477], [8.458, 6.334, 15.025], [6.17, 0.934, 16.354], [9.306, 5.216, 14.351], [2.916, 5.475, 16.398], [3.488, 7.413, 14.09], [1.475, 7.805, 14.805], [7.708, 6.16, 18.362], [3.846, 6.267, 13.137], [3.753, 1.214, 13.792]]}, "run_times": ["melt and quench of 2 cells with the learned potential PET-MAD, 64 runs (156 atoms): 1,892 to 5,159 s each on 4 vCPUs (AMD EPYC, Intel Xeon).", "r²SCAN relaxation in VASP, 128 runs (156 atoms): 728 to 9,802 s each on 16 vCPUs (AMD EPYC, Intel Xeon).", "HSE06 single point in VASP, 4 runs (156 atoms): 1,035 to 1,265 s each on 16 vCPUs (AMD EPYC, Intel Xeon)."]}